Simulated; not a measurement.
{"formula": "Tl3Nd2TbTe6", "space_group": "C2/m", "property": "refractive index and optical absorption", "method": {"name": "r²SCAN+rVV10 by independent particles, moved to HSE06's gap, without excitons, local fields, phonons or spin–orbit coupling", "program": "our DFT code", "known_error": "We have no test with 4f electrons held in the core, and in our tests on 54 other crystals with direct gaps over 1.2 eV, it missed the refractive index measured below the gap by 3% on average."}, "notes": ["The onsets share the error of HSE06's gap. In our tests on six semiconductors with 4f electrons in the core, HSE06's gap was narrower than the measured one, mostly an edge of absorption, by 0.35 eV on average and by up to 0.6.", "Coordinates of k are in the reciprocal axes of the conventional cell.", "The remaining notes are on the crystal's structure and ground state.", "Nd and Tb are calculated as trivalent, with their 4f electrons held in the core, so those moments and levels are left out. Their PAW files are pslibrary's, regenerated with an added f projector that was set by agreement with VASP.", "Without spin–orbit coupling, a narrow gap in r²SCAN+rVV10 of a compound of Sb, Te, Hg or Tl can be too wide as well as too narrow.", "With spin–orbit coupling a gap in r²SCAN+rVV10 is usually too narrow, so it needn't be nearer the real one than the gap without.", "The ground state's values with spin–orbit coupling are our DFT code's without it, plus the changes that VASP finds in r²SCAN, since our DFT code can't add it with our PAW files that hold 4f electrons in the core."], "caution": "Some of these results are doubtful; see the notes after them.", "values": {"refractive_index_at_long_wavelengths": 3.01, "electronic_permittivity": 9.05, "refractive_index_at_589_nm": 3.56, "refractive_index_at_589_nm_by_polarisation": {"along b": 3.55, "at 4° from a": 3.55, "nearly perpendicular to the ab plane": 3.58}, "birefringence_at_long_wavelengths": 0.029, "birefringence_at_589_nm": 0.023, "abbe_number": null, "onset_of_direct_absorption_at_1_per_μm_eV": 2.2, "onset_above_band_gap_eV": 1.27, "onset_of_direct_absorption_at_10_per_μm_eV": 2.75, "direct_absorption_at_589_nm_per_μm": 0.13, "efficiency_of_an_ideal_solar_cell_0.5_μm_thick_by_direct_absorption_percent": 6.1}, "structure": {"cell": {"a": 7.781, "b": 13.475, "c": 8.485, "beta": 107.8}, "sites": [["Tl", "2a", 0, 0, 0], ["Tl", "4g", 0, 0.331, 0], ["Nd", "4h", 0, 0.1663, 0.5], ["Tb", "2d", 0, 0.5, 0.5], ["Te", "4i", 0.2478, 0, 0.7225], ["Te", "8j", 0.2366, 0.3367, 0.7203]], "relaxed_in": "r²SCAN+rVV10", "starting_structure": "a calculated one from the Alexandria database"}, "ground_state": {"method": "r²SCAN+rVV10", "program": "our DFT code", "energy_above_hull_meV_per_atom": 1, "magnetic_order_without_4f_moments": "none"}, "notes_on_the_results": {"notes": ["Every transition is moved up by 0.27 eV, which makes the least direct gap 1.76 eV, as in HSE06. The band gap in HSE06 is 0.93 eV, and without phonons nothing is absorbed between the two.", "The transition across r²SCAN+rVV10's least direct gap, at the zone-boundary point k = (0, 0, 0.5), is weak: its Kane energy 2|p|²/m is 0.02 eV, as a mean over polarisations. That is summed over the 2 transitions within about 0.03 eV of the lowest. The first transition at that point whose mean Kane energy is 1 eV or more lies 1.01 eV higher.", "Direct absorption that is under 1 per μm, but can still matter in a thick piece, begins at the least direct gap of 1.76 eV.", "The polarisations' onsets lie close together: their spread, from where one reaches 1 per μm to where all do, is 0.03 eV.", "Up to 9 eV, the mean ε₂, smoothed by 0.1 eV, has peaks of 13 at 3.0 eV and 19 at 4.5 eV.", "Light of 589 nm lies above the direct gap, so the index there is the real part of a complex one, which we haven't tested and which can change fast with the wavelength. The mean index rises by 0.5718 from 656 to 486 nm, for an Abbe number of 4.5, which doesn't count, since the crystal absorbs at or near those wavelengths.", "Sunlight (AM1.5G) offers 51.8 mA/cm² above the band gap of 0.93 eV, of which a film 500 nm thick on a mirror, with no reflection at its front, absorbs 11.1 by direct transitions. With only the radiative loss of a perfect absorber with that gap, a film's efficiency would be 6.1%. With so indirect a gap a real film also absorbs with a phonon's help, as silicon does, and could be far more efficient.", "If p, d or f levels of Tl and Te form a band edge, spin–orbit coupling mixes them, which can brighten a weak or forbidden transition, though not one that parity forbids. The 4f electrons of Nd and Tb are held in the core, so every transition from or to them is missing, and the real crystal can absorb light below these onsets.", "Spin–orbit coupling, which is left out, narrows the least direct gap by an estimated 0.19 eV, and may move the onsets by as much. The absorption at 589 nm could then be much stronger.", "The remaining notes are on the crystal's structure and ground state.", "The ground state's band edges weren't searched for again with spin–orbit coupling, so its gap with that may be too wide."]}, "run_times": {"this_property": ["Our DFT code, HSE06 single point with band energies (12 atoms, 36 k-points, bands at 4 k-points): 2.9 min on 32 vCPUs (Intel Xeon).", "Our DFT code, r²SCAN+rVV10 single point with independent-particle optics (12 atoms, 100 k-points, 172 bands, k·p interpolation between the k-points): 1.8 min on 16 vCPUs (Intel Xeon).", "Our DFT code, r²SCAN+rVV10 single point with independent-particle optics (12 atoms, 100 k-points, 1 k-point for the optics, 36 empty bands): 33 s on 16 vCPUs (Intel Xeon).", "Together these used 2.2 vCPU-hours."]}}